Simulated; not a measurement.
{"formula": "MnFePtGa", "space_group": "Imm2", "property": "altermagnetism and spin splitting", "method": {"name": "r²SCAN", "program": "dft", "known_error": "Its classing of a given order agreed with a second analysis for all 137 antiferromagnets in our tests, so it is as sure as the calculated order and structure."}, "notes": ["The values leave out spin–orbit coupling.", "The remaining notes are on the crystal's structure and ground state.", "r²SCAN puts the magnetic metals Cr, Fe and Co too low in energy beside many of their compounds, so one that has been made can seem unstable, most of all where that element is among its competing phases.", "r²SCAN can give a metal moments that are too large, or that the real one lacks, and can choose the wrong order."], "structure": {"cell": {"a": 4.003, "b": 4.025, "c": 6.929}, "sites": [["Mn", "2a", 0, 0, 0], ["Fe", "2b", 0, 0.5, 0.2508], ["Pt", "2b", 0, 0.5, 0.7502], ["Ga", "2a", 0, 0, 0.504]], "relaxed_in": "r²SCAN", "starting_structure": "a calculated one from the Open Quantum Materials Database"}, "values": {"is_altermagnet": false, "largest_spin_moment_within_a_sphere_μB": 3.84, "best_other_order_less_best_altermagnet_meV_per_magnetic_atom": -1.7}, "ground_state": {"method": "r²SCAN", "program": "dft", "energy_above_hull_meV_per_atom": 128, "magnetic_order": "antiferromagnetic"}, "notes_on_the_results": {"notes": ["In the calculated order, spins are parallel out to 2.64 Å, and opposed in all of the Fe–Mn pairs at 2.66 Å. The real crystal's pattern can be another.", "It isn't an altermagnet, since a translation takes one spin's atoms to the other's, which makes the two spins' bands the same at every k-point. Of the orders that were searched, the best altermagnet lies within 4 meV per Mn or Fe atom of it, which is too close to rank. That compares the best order of each sort on the structure and k-points of the search's rougher runs, and so leaves out what each gains by relaxing.", "The remaining notes are on the crystal's structure and ground state.", "The crystal's structure is within 0.1 Å of space group I-4m2.", "The crystal's relaxation began in space group F-43m with 4 atoms in the primitive cell, and didn't keep that symmetry."]}}